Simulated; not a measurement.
{"formula": "Cu2C5NH4SBr", "space_group": "Pc", "property": "orbital make-up of the electronic states", "method": {"name": "r²SCAN, with Löwdin's projections of the states", "program": "our DFT code", "known_error": "In our tests on 61 crystals, our DFT code and VASP agreed within 0.05 eV on a centre and 1 point on a share nine times in ten, but another choice of orbitals often changes a share by 10 to 60% of itself, and typically moves a centre by 0.1 eV, or by 0.3 for an early metal's d and 0.7 for a metal's p."}, "notes": ["Our DFT code projects the states on free atoms' orbitals, made orthogonal by Löwdin's method, and our own script averages over energy, so counts and shares are approximate.", "A shell's centre is the mean energy of the middle 80% of its filled states, over all its element's atoms, and its marks are the means around their 10% and 90% points. Its count includes its share of the bonds, so a formally empty shell has one too.", "Energies are from the valence-band top, and states are counted down to −12 eV. A shell may have gaps between its marks, so its centre is a mean and needn't be a level. Weight in a distant band can pull a mark far out, and the centre too.", "The shares of the highest filled and the lowest empty state are means over any states that are degenerate with them. Those within 0.3 eV can differ, since a flatter band nearby can outweigh that state.", "The rest of the states lies in shells that aren't named, such as most elements' outer s, or in no orbital, as between the atoms. Most metals' empty p shells aren't projected on, so their neighbours' counts and shares take in part of that weight.", "These states are calculated without spin–orbit coupling, which would split Br 4p.", "The remaining notes are on the crystal's structure and ground state.", "r²SCAN binds monovalent Cu in halides too weakly against divalent Cu and the metal, by 0.3 to 0.5 eV for each Cu atom in our tests against measurement. So it makes the real CuCl, CuBr and CuI unstable, and halides with less Cu too stable.", "r²SCAN puts Cu's and Ag's filled d levels too high, so such a compound's gap is typically 0.6 to 1.1 eV too narrow, and can close."], "caution": "Some of these results are doubtful; see the notes after them.", "structure": {"cell": {"a": 3.937, "b": 7.891, "c": 11.72, "beta": 94.22}, "sites": [["N", "2a", 0, 0.2384, 0], ["H", "2a", 0.173, 0.3768, 0.3935], ["H", "2a", 0.2015, 0.315, 0.8509], ["H", "2a", 0.7372, 0.4905, 0.2074], ["H", "2a", 0.7903, 0.1913, 0.1537], ["Cu", "2a", 0.0133, 0.0076, 0.4692], ["Cu", "2a", 0.4612, 0.1301, 0.6661], ["C", "2a", 0.084, 0.4689, 0.453], ["C", "2a", 0.1012, 0.3596, 0.9293], ["C", "2a", 0.8431, 0.4577, 0.1276], ["C", "2a", 0.8717, 0.2898, 0.0976], ["C", "2a", 0.9552, 0.417, 0.5552], ["S", "2a", 0.946, 0.2024, 0.5991], ["Br", "2a", 0.4595, 0.0547, 0.328]], "relaxed_in": "r²SCAN", "starting_structure": "a measured one from the Crystallography Open Database"}, "values": {"filled_shells": {"N 2p": {"electrons_per_atom": 3.2, "centre_eV": -5.75, "lower_mark_eV": -9.0, "upper_mark_eV": -2.6}, "H 1s": {"electrons_per_atom": 0.6, "centre_eV": -7.25, "lower_mark_eV": -10.2, "upper_mark_eV": -4.9}, "Cu 3d": {"electrons_per_atom": 9.8, "centre_eV": -1.65, "lower_mark_eV": -3.5, "upper_mark_eV": -0.7}, "C 2p": {"electrons_per_atom": 2.6, "centre_eV": -6.29, "lower_mark_eV": -10.0, "upper_mark_eV": -2.9}, "S 3p": {"electrons_per_atom": 4.5, "centre_eV": -4.73, "lower_mark_eV": -7.5, "upper_mark_eV": -0.8}, "Br 4p": {"electrons_per_atom": 5.6, "centre_eV": -3.6, "lower_mark_eV": -4.9, "upper_mark_eV": -1.0}}, "shares_within_0.3_eV_of_the_valence_band_top_percent": {"Cu 3d": 56, "S 3p": 21, "Br 4p": 13, "C 2p": 5, "N 2p": 2, "the rest": 3}, "shares_within_0.3_eV_of_the_conduction_band_bottom_percent": {"C 2p": 59, "N 2p": 22, "Cu 3d": 3, "S 3p": 2, "Br 4p": 1, "H 1s": 1, "the rest": 13}, "shares_of_the_highest_filled_state_percent": {"Cu 3d": 52, "S 3p": 21, "Br 4p": 16, "C 2p": 6, "N 2p": 3, "the rest": 1}, "shares_of_the_lowest_empty_state_percent": {"C 2p": 55, "N 2p": 19, "Cu 3d": 4, "S 3p": 1, "Br 4p": 1, "the rest": 19}}, "ground_state": {"method": "r²SCAN", "program": "our DFT code", "energy_above_hull_meV_per_atom": 233, "magnetic_order": "none"}, "notes_on_the_results": {"notes": ["What a shell has below the lowest energy that is counted, as in the 2s bands of N, O and F, is left out, so its count can be short. That limit may run through a band here, so the marks and centres of H 1s may depend on it."]}, "run_times": {"this_property": ["Our DFT code, r²SCAN single point with density of states (28 atoms, 84 k-points, 490-point k-mesh for the density of states): 83 s on 16 vCPUs (AMD EPYC)."]}}